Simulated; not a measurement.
{"formula": "BiMnO3", "space_group": "Pnma", "property": "surface energy and work function", "of": {"face": "(1 0 0)", "termination": "2 O, with Bi at 0.85 Å beneath it as cut"}, "method": {"name": "r²SCAN on a slab", "program": "dft", "known_error": "In our r²SCAN tests on four faces of Fe and Ni, work functions were 0.25 to 1.0 eV too low, and Fe's mean surface energy matched measurement; other magnets' are untested."}, "notes": ["The slab was started in the crystal's magnetic order, and no other was tried at the face.", "The surface stress is rough: in our test on one face of a metal, it went from 0.8 to 1.9 N/m with the mesh and the thickness.", "The moments are sizes, for each element's outermost atoms, however deep those lie. Each is within a sphere whose radius is about 0.4 of its atom's shortest bond, so a change in that bond at the face changes the value by that alone.", "The cut breaks 14.2 Bi–O (2.45 to 2.66 Å) and 9.5 Mn–O (2.03 Å) bonds per nm², for the two new faces together.", "The slab's atoms weren't shaken in DFT, so any distortion that orders the orbitals at the face may have been missed. In our tests with a U on six faces whose ions have a choice of orbitals, shaking lowered two surface energies, by 12 and 23%.", "The slab is bare and stoichiometric. A learned potential (PET-OMat) chose its cut and starting positions, from which r²SCAN relaxed it. A reconstruction may have been missed, and no other thickness was tried.", "The values leave out spin–orbit coupling.", "The remaining notes are on the crystal's structure and ground state.", "Without a U, r²SCAN can turn an insulating oxide or halide with moments into a metal.", "r²SCAN can give a metal moments that are too large, or that the real one lacks, and can choose the wrong order."], "caution": "Some of these results are doubtful; see the notes after them.", "values": {"surface_energy_J_per_m2": 0.69, "work_function_eV": null, "tensile_surface_stress_averaged_over_directions_N_per_m": 3.6, "outer_atoms_move_out_from_slab_middle_A": {"O": -0.15}, "moment_within_spheres_of_topmost_atoms_μB": {"Mn": 3.12}, "their_moment_within_spheres_in_the_crystal_μB": {"Mn": 3.43}}, "structure": {"cell": {"a": 5.623, "b": 7.782, "c": 5.425}, "sites": [["Bi", "4c", 0.0504, 0.25, 0.4924], ["Mn", "4a", 0, 0, 0], ["O", "4c", 0.4755, 0.25, 0.5883], ["O", "8d", 0.2017, 0.5424, 0.7006]], "relaxed_in": "r²SCAN", "starting_structure": "a calculated one from the Materials Project", "slab": {"atoms": 40, "thickness_A": 11.2, "surface_cell": {"a": 5.42, "b": 7.78, "gamma": 90.0}}}, "ground_state": {"method": "r²SCAN", "program": "dft", "energy_above_hull_meV_per_atom": 46, "magnetic_order": "ferromagnetic", "kind_of_order_is_decided_in_this_method": false}, "notes_on_the_results": {"notes": ["The crystal has next to no gap, but the slab has one of 0.34 eV, and its Fermi level is taken at the middle of that. So its levels are unreliable, and aren't given as values.", "In r²SCAN+U (U = 1.7 eV on Mn) the crystal has a gap of 0.42 eV. Here it's relaxed and cut without the U, which our slabs keep only for closed shells, or for magnets with a clear gap. The slab's d or f electrons may still have settled in other orbitals than the crystal's, which isn't checked directly.", "The remaining notes are on the crystal's structure and ground state.", "Another structure of this formula, one from the Materials Project in space group C2/c, lies 11 meV per atom below the crystal.", "A state with opposed spins, which keeps the starting structure's unequal bonds, lies a little higher, and the real crystal may be in it."]}, "run_times": {"this_property": ["The learned potential PET-OMat, first guess at the structure, which DFT may not use (20 atoms): 9 s on 4 vCPUs (Intel Xeon).", "The learned potential PET-OMat, screening and relaxations of candidate slabs, 4 runs: from 55 s (at most 96 atoms, 1 face) to 4.4 min (at most 96 atoms, 11 faces) on 16 vCPUs, summing to 8.9 min.", "r²SCAN relaxation in a fixed cell (40 atoms, 35 k-points, spin-polarised, cell with vacuum, 8 steps): 1.9 min on 16 vCPUs (AMD EPYC).", "r²SCAN single point, 3 runs (spin-polarised): from 1.8 min (20 atoms, 840 k-points) to 4.0 min (40 atoms, 70 k-points, cell with vacuum) on 4 vCPUs (AMD EPYC), summing to 7.8 min.", "r²SCAN single point, 3 runs (spin-polarised): from 50 s (20 atoms, 900 k-points) to 4.3 min (60 atoms, 70 k-points, cell with vacuum) on 16 vCPUs, summing to 7.6 min.", "r²SCAN single point with band energies (40 atoms, 70 k-points, bands at 22 k-points, spin-polarised, cell with vacuum): 2.3 min on 16 vCPUs (AMD EPYC).", "r²SCAN relaxation in a fixed cell, 2 runs (spin-polarised, cell with vacuum): 2.9 min (60 atoms, 35 k-points, 8 steps) and 3.0 min (40 atoms, 49 k-points, 11 steps) on 16 vCPUs (AMD EPYC).", "Together these used 7.6 vCPU-hours.", "These runs were for 3 cuts of its faces together."]}}